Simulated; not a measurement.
{"layers_of": "NH2", "formula": "H2N", "series": "Only the coverage changes.", "face": "Rh(111)", "about": "Part of a network of reactions for the thermal atomic layer deposition of Rh on itself. The slab was cut from the crystal at rev-vdW-DF2's lattice (a = 3.811 Å), and is 6.6 Å thick, with its lowest 50% of atoms held. In rev-vdW-DF2's tests of this slab with Cl, CO and an adatom, a finer k-mesh than the energies' moved an energy of adsorption by up to 0.01 eV (0.6%), a wider cell (where the site was the same) by 0.04 eV (2.1%), and more held layers by 0.06 eV (3.0%), where the percentages are of those energies' mean size. The clean slab has no moment in rev-vdW-DF2, but r²SCAN+rVV10 has a magnetic state that is 3 meV an atom lower, which isn't used.", "method": "Plane-wave PAW DFT in our DFT code. rev-vdW-DF2 made the structures and vibrations, from starts that learned potentials proposed, and r²SCAN+rVV10, optB88-vdW and RPBE are single points on those structures. optB88-vdW is close kin to rev-vdW-DF2, so their agreement shows little. RPBE has no dispersion, so it binds large fragments too weakly, to the slab and to each other. A star marks what is adsorbed. Energies are electronic, with no zero-point energy unless they say so. PET-MAD ran with D3 dispersion. The slab is Rh64, with its lowest 32 atoms held, in a cell of 1.01 nm² by 22.5 Å, with a dipole correction. Its k-mesh is 2×2 shifted for structures and 3×3 shifted for energies, which are extrapolated from a Gaussian smearing of 0.2 eV. Each energy had a search for lower electronic states. rev-vdW-DF2's also tested for a magnet, and the other methods have spin only where it found one. Each layer is the lowest that was found with every copy whole and touching the slab, and with no atom of the slab over about 1.8 Å from its site. It has to repeat with the cell, so an order that doesn't fit is missed. Copies may not come within bonding distance, of about 1.25 single bonds, except by metal, Si or B atoms, or as bare P. Nothing here tests a layer against breaking up, or against a compound of the film.", "known_errors": ["Against 9 binding energies of H, O and small molecules on Ru, Rh and Ir, derived from measurements, the mean absolute error was 0.33 eV (29% of the mean size) in rev-vdW-DF2, 0.49 (43%) in r²SCAN+rVV10, 0.33 (29%) in optB88-vdW and 0.29 (25%) in RPBE. In rev-vdW-DF2, all of them were too strong. RPBE's error is mostly that of NH₃ and two alkanes, which it binds too weakly or not at all. In rev-vdW-DF2, 7 differences between them of over 0.2 eV (0.61 on average) were 25% off, and 100% had the right sign. So rev-vdW-DF2 missed our pass mark (0.2 eV and 25%, with differences under 50% off and 85% right in sign). Trends between faces are barely tested. No measured case had a halogen, a precursor or a large ligand, or was on Mo or a compound.", "Against the 7 densest layers seen in vacuum on Ru and Rh, the mean absolute error was 0.10 of a layer (17% of the mean size) in rev-vdW-DF2, 0.14 (23%) in r²SCAN+rVV10, 0.10 (17%) in optB88-vdW and 0.08 (14%) in RPBE. Ours end where one more molecule binds by under 30 kT, partly at assumed temperatures, and Cl's and Br's were 56% and 31% too dense in rev-vdW-DF2, though slow sticking may limit the measured ones. Against 2 measured falls of binding with coverage on Ru, the mean absolute error was 0.18 eV (41% of the mean size) in rev-vdW-DF2, 0.15 (34%) in r²SCAN+rVV10, 0.18 (40%) in optB88-vdW and 0.07 (16%) in RPBE. So rev-vdW-DF2 met our pass mark (20% in the layers, and 0.2 eV and 50% in the falls). No measured case was of a large ligand, or on Mo or a compound.", "For 42 random fragments and faces, a search twice as long from another seed differed by 0.010 eV a copy on average over 216 counts (4% of their mean change with coverage), and 0.24 at worst, where no atom of the slab had moved by over 0.8 Å. Where one had, it was 0.037 eV a copy on average over 69 counts (11% of their mean change with coverage), and 0.23 at worst.", "In 54 random cases with no spin in the narrower cells, VASP's r²SCAN+rVV10 gave the changes in a copy's mean energy with coverage within 0.011 eV of this program's on average (2.4% of their mean size), and 0.05 eV at worst."], "search": "At each count the learned potential PET-MAD began 64 to 96 relaxations, of ordered and random arrangements and of changes to the lowest. Another learned potential also ranked the lowest, with short anneals. DFT relaxed up to 4 of each count, and a lower one may exist.", "reaction": "NH3(g) → NH2* + 0.5 H2(g)", "how_to_read": "A further copy's energy is the mean for those added since the row before. Structures have z from the clean slab's highest atom. Distances between copies leave out H. Only the last listed copy vibrates, with everything else still, and it needn't be a typical one.", "clean_face_in_rev-vdW-DF2": {"sides_Å": [[10.78, 0.0], [-5.39, 9.34]], "repeats_of_its_smallest_cell": 16, "work_function_eV": 5.43, "highest_atoms_Å": "Rh -0.01 0.00 -2.17; Rh -1.35 2.34 -2.17; Rh -2.70 4.67 -2.17; Rh -4.05 7.00 -2.17; Rh 2.69 0.00 -2.17; Rh 1.34 2.34 -2.17; Rh -0.01 4.67 -2.17; Rh -1.35 7.01 -2.17; Rh 5.38 0.00 -2.17; Rh 4.04 2.34 -2.17; Rh 2.69 4.67 -2.17; Rh 1.34 7.01 -2.17; Rh 8.08 0.00 -2.17; Rh 6.73 2.34 -2.17; Rh 5.38 4.67 -2.17; Rh 4.04 7.01 -2.17; Rh -0.01 1.56 0.00; Rh -1.35 3.89 0.00; Rh -2.70 6.23 0.00; Rh -4.05 8.56 0.00; Rh 2.69 1.56 0.00; Rh 1.34 3.89 0.00; Rh -0.01 6.23 0.00; Rh -1.36 8.56 0.00; Rh 5.38 1.56 0.00; Rh 4.04 3.89 0.00; Rh 2.69 6.23 0.00; Rh 1.34 8.56 0.00; Rh 8.08 1.56 0.00; Rh 6.73 3.89 0.00; Rh 5.38 6.23 0.00; Rh 4.03 8.56 0.00"}, "layers": [{"copies": 1, "per_nm²": 1.0, "each_further_copy_eV": {"rev-vdW-DF2": -0.48, "r²SCAN+rVV10": -0.57, "optB88-vdW": -0.48, "RPBE": 0.08, "range": "0.65 eV, 161% of their mean size (0.09 eV without RPBE)", "signs": "differ, but only by RPBE's"}, "in_rev-vdW-DF2": {"copies_by_their_bonds": {"N to 2 Rh": 1}, "bonds_to_the_slab_Å": {"N–Rh": "2.06"}, "mean_bader_charge_e": -0.22, "work_function_eV": 4.94, "largest_move_of_a_slab_atom_Å": 0.11, "the_last_copy's_wavenumbers_cm-1": "174 327 478 638 654 728 1481 3324 3415", "structure_Å": "N 1.34 1.52 1.68; H 1.34 0.68 2.26; H 1.34 2.35 2.28"}}, {"copies": 4, "per_nm²": 4.0, "each_further_copy_eV": {"rev-vdW-DF2": -0.39, "r²SCAN+rVV10": -0.49, "optB88-vdW": -0.39, "RPBE": 0.18, "range": "0.67 eV, 185% of their mean size (0.10 eV without RPBE)", "signs": "differ, but only by RPBE's"}, "mean_of_all_copies_eV": {"rev-vdW-DF2": -0.41, "r²SCAN+rVV10": -0.51, "optB88-vdW": -0.41, "RPBE": 0.16}, "in_rev-vdW-DF2": {"copies_by_their_bonds": {"N to 2 Rh": 4}, "bonds_to_the_slab_Å": {"N–Rh": "2.06 to 2.07"}, "to_the_nearest_other_copy_Å": "4.67", "mean_bader_charge_e": -0.26, "work_function_eV": 3.71, "largest_move_of_a_slab_atom_Å": 0.1, "the_last_copy's_wavenumbers_cm-1": "175 323 470 628 653 695 1463 3318 3416", "structure_Å": "N 9.42 1.53 1.68; H 9.39 0.69 2.26; H 9.43 2.36 2.27; N -0.02 8.53 1.68; H -0.04 7.69 2.26; H -0.01 9.37 2.27; N 6.72 6.20 1.68; H 6.70 5.35 2.26; H 6.73 7.03 2.27; N 2.68 3.86 1.68; H 2.66 3.02 2.26; H 2.69 4.70 2.27"}}, {"copies": 6, "per_nm²": 6.0, "each_further_copy_eV": {"rev-vdW-DF2": -0.2, "r²SCAN+rVV10": -0.31, "optB88-vdW": -0.21, "RPBE": 0.4, "range": "0.71 eV, 254% of their mean size (0.11 eV without RPBE)", "signs": "differ, but only by RPBE's"}, "mean_of_all_copies_eV": {"rev-vdW-DF2": -0.34, "r²SCAN+rVV10": -0.44, "optB88-vdW": -0.34, "RPBE": 0.24}, "in_rev-vdW-DF2": {"copies_by_their_bonds": {"N to 2 Rh": 6}, "bonds_to_the_slab_Å": {"N–Rh": "2.07 to 2.09"}, "to_the_nearest_other_copy_Å": "3.52 to 3.63", "mean_bader_charge_e": -0.3, "work_function_eV": 3.21, "largest_move_of_a_slab_atom_Å": 0.12, "the_last_copy's_wavenumbers_cm-1": "185 306 448 595 630 662 1451 3301 3403", "structure_Å": "N -1.34 6.19 1.70; H -1.35 5.34 2.28; H -1.33 7.02 2.29; N 7.37 0.40 1.69; H 6.64 0.81 2.28; H 8.09 -0.03 2.28; N 5.37 3.86 1.70; H 5.35 3.03 2.29; H 5.38 4.70 2.30; N 4.70 7.38 1.68; H 5.41 7.80 2.29; H 3.96 6.95 2.25; N -0.61 2.75 1.69; H 0.15 3.17 2.24; H -1.30 2.32 2.31; N 3.37 0.41 1.69; H 4.07 0.84 2.30; H 2.62 0.01 2.27"}}, {"copies": 8, "per_nm²": 7.9, "each_further_copy_eV": {"rev-vdW-DF2": -0.2, "r²SCAN+rVV10": -0.31, "optB88-vdW": -0.18, "RPBE": 0.48, "range": "0.79 eV, 270% of their mean size (0.13 eV without RPBE)", "signs": "differ, but only by RPBE's"}, "mean_of_all_copies_eV": {"rev-vdW-DF2": -0.31, "r²SCAN+rVV10": -0.41, "optB88-vdW": -0.3, "RPBE": 0.3}, "in_rev-vdW-DF2": {"copies_by_their_bonds": {"N to 2 Rh": 8}, "bonds_to_the_slab_Å": {"N–Rh": "2.09 to 2.10"}, "to_the_nearest_other_copy_Å": "3.53 to 3.54", "mean_bader_charge_e": -0.32, "work_function_eV": 2.86, "largest_move_of_a_slab_atom_Å": 0.08, "the_last_copy's_wavenumbers_cm-1": "217 294 440 625 665 708 1431 3308 3413", "structure_Å": "N -0.66 7.40 1.70; H 0.08 7.82 2.27; H -1.39 6.99 2.28; N 3.39 5.07 1.70; H 4.13 5.48 2.27; H 2.66 4.65 2.28; N 7.43 2.73 1.70; H 8.17 3.15 2.27; H 6.70 2.32 2.28; N 0.69 0.40 1.70; H 1.43 0.81 2.27; H -0.04 -0.01 2.28; N 6.74 6.20 1.70; H 6.75 5.35 2.27; H 6.73 7.04 2.28; N 0.00 3.87 1.70; H 0.01 3.02 2.27; H -0.01 4.71 2.28; N 4.04 1.53 1.70; H 4.05 0.69 2.27; H 4.04 2.37 2.28; N 2.69 8.54 1.70; H 2.70 7.69 2.27; H 2.69 9.38 2.28"}}, {"copies": 10, "per_nm²": 9.9, "each_further_copy_eV": {"rev-vdW-DF2": 1.01, "r²SCAN+rVV10": 0.95, "optB88-vdW": 0.97, "RPBE": 1.68, "range": "0.73 eV, 63% of their mean size (0.06 eV without RPBE)", "signs": "agree"}, "mean_of_all_copies_eV": {"rev-vdW-DF2": -0.04, "r²SCAN+rVV10": -0.14, "optB88-vdW": -0.05, "RPBE": 0.58}, "in_rev-vdW-DF2": {"copies_by_their_bonds": {"N to 2 Rh": 9, "N to 1 Rh": 1}, "bonds_to_the_slab_Å": {"N–Rh": "2.01 to 2.19"}, "to_the_nearest_other_copy_Å": "2.64 to 3.00", "mean_bader_charge_e": -0.32, "work_function_eV": 2.8, "largest_move_of_a_slab_atom_Å": 0.33, "the_last_copy_is_bonded": "N to 2 Rh", "the_last_copy's_wavenumbers_cm-1": "304 372 420 642 734 793 1463 3287 3388", "structure_Å": "N 7.38 5.03 1.72; H 6.62 5.40 2.31; H 8.16 4.54 2.25; N 1.31 6.38 1.70; H 1.25 5.58 2.34; H 1.26 7.25 2.23; N -1.12 3.79 2.17; H -0.39 4.43 2.49; H -0.83 2.85 2.48; N 4.61 0.23 1.71; H 3.89 0.70 2.28; H 5.34 -0.14 2.33; N 4.65 7.19 1.78; H 5.27 7.66 2.44; H 3.84 6.82 2.29; N 1.31 1.43 1.67; H 1.27 0.56 2.22; H 1.22 2.25 2.28; N 2.82 3.89 1.70; H 2.94 3.05 2.28; H 2.94 4.73 2.28; N 8.68 0.54 1.76; H 9.42 0.90 2.37; H 7.94 0.13 2.35; N 6.04 2.70 1.76; H 5.32 3.13 2.35; H 6.80 2.33 2.34; N -3.20 7.72 1.69; H -3.77 7.26 2.41; H -2.40 8.16 2.15"}}, {"copies": 12, "per_nm²": 11.9, "each_further_copy_eV": {"rev-vdW-DF2": 0.65, "r²SCAN+rVV10": 0.59, "optB88-vdW": 0.63, "RPBE": 1.38, "range": "0.79 eV, 97% of their mean size (0.06 eV without RPBE)", "signs": "agree"}, "mean_of_all_copies_eV": {"rev-vdW-DF2": 0.07, "r²SCAN+rVV10": -0.02, "optB88-vdW": 0.07, "RPBE": 0.71}, "in_rev-vdW-DF2": {"copies_by_their_bonds": {"N to 2 Rh": 8, "N to 1 Rh": 4}, "bonds_to_the_slab_Å": {"N–Rh": "2.02 to 2.09"}, "to_the_nearest_other_copy_Å": "2.69 to 2.78", "mean_bader_charge_e": -0.3, "work_function_eV": 3.34, "largest_move_of_a_slab_atom_Å": 0.29, "the_last_copy_is_bonded": "N to 2 Rh", "the_last_copy's_wavenumbers_cm-1": "256 435 459 690 736 1026 1419 3071 3337", "structure_Å": "N 3.14 4.86 1.72; H 2.40 4.37 2.23; H 3.86 5.27 2.35; N 2.90 1.55 2.17; H 3.50 2.32 2.48; H 3.37 0.69 2.47; N 5.46 6.27 2.17; H 5.00 7.10 2.57; H 6.43 6.35 2.48; N 0.55 2.96 1.69; H -0.21 3.38 2.23; H 1.27 2.50 2.29; N 2.41 7.59 1.65; H 1.79 7.28 2.41; H 3.21 8.08 2.07; N 0.58 0.12 1.69; H -0.15 -0.35 2.24; H 1.27 0.58 2.30; N 0.03 6.06 2.16; H 0.90 5.59 2.45; H -0.69 5.39 2.44; N -2.35 7.40 1.67; H -3.12 7.87 2.16; H -1.63 7.07 2.33; N 8.25 4.06 1.68; H 8.17 4.92 2.23; H 8.14 3.18 2.25; N 5.49 3.50 1.66; H 5.68 2.63 2.17; H 5.48 4.31 2.32; N 8.09 1.42 2.17; H 7.55 0.63 2.52; H 9.06 1.25 2.48; N 5.41 -0.44 1.70; H 5.41 -1.26 2.34; H 5.41 0.44 2.22"}}, {"copies": 13, "per_nm²": 12.9, "each_further_copy_eV": {"rev-vdW-DF2": 1.47, "r²SCAN+rVV10": 1.4, "optB88-vdW": 1.56, "RPBE": 2.4, "range": "1.00 eV, 59% of their mean size (0.16 eV without RPBE)", "signs": "agree"}, "mean_of_all_copies_eV": {"rev-vdW-DF2": 0.18, "r²SCAN+rVV10": 0.09, "optB88-vdW": 0.18, "RPBE": 0.84}, "in_rev-vdW-DF2": {"copies_by_their_bonds": {"N to 2 Rh": 8, "N to 1 Rh": 5}, "bonds_to_the_slab_Å": {"N–Rh": "1.99 to 2.24"}, "to_the_nearest_other_copy_Å": "2.57 to 2.82", "mean_bader_charge_e": -0.29, "work_function_eV": 3.56, "largest_move_of_a_slab_atom_Å": 0.26, "the_last_copy_is_bonded": "N to 1 Rh", "the_last_copy's_wavenumbers_cm-1": "340 381 439 645 801 835 1510 3303 3456", "structure_Å": "N 1.01 0.54 1.64; H 1.82 0.94 2.11; H 0.30 0.19 2.32; N 0.86 8.40 2.12; H 0.64 7.43 2.36; H -0.03 8.90 2.30; N 6.72 1.62 1.72; H 6.75 0.77 2.31; H 6.69 2.51 2.26; N 4.60 4.79 1.65; H 5.36 4.36 2.20; H 3.82 5.30 2.17; N -1.98 7.56 1.68; H -1.17 7.25 2.23; H -2.59 8.13 2.27; N 7.16 4.18 2.14; H 8.10 3.88 2.40; H 7.11 5.15 2.47; N 3.90 1.54 1.70; H 3.89 0.70 2.30; H 3.97 2.37 2.29; N -0.69 5.06 1.62; H -1.44 5.44 2.19; H 0.07 4.58 2.16; N 1.47 3.57 2.12; H 1.12 2.65 2.39; H 2.44 3.62 2.46; N 6.11 7.23 1.69; H 5.48 7.66 2.37; H 6.93 6.82 2.16; N 9.47 1.89 1.70; H 9.47 1.08 2.34; H 9.55 2.78 2.19; N 3.83 8.61 2.15; H 2.86 8.87 2.38; H 3.84 7.63 2.46; N 2.46 6.12 2.13; H 1.75 5.44 2.42; H 2.24 7.01 2.58"}}, {"copies": 14, "per_nm²": 13.9, "mean_of_all_copies_eV": {"rev-vdW-DF2": 0.5, "r²SCAN+rVV10": 0.42, "optB88-vdW": 0.47, "RPBE": 1.12}, "in_rev-vdW-DF2": {"copies_by_their_bonds": {"N to 2 Rh": 10, "N to 1 Rh": 4}, "bonds_to_the_slab_Å": {"N–Rh": "1.96 to 2.18"}, "to_the_nearest_other_copy_Å": "2.43 to 2.80", "mean_bader_charge_e": -0.3, "work_function_eV": 2.99, "largest_move_of_a_slab_atom_Å": 1.19, "the_last_copy_is_bonded": "N to 1 Rh", "the_last_copy's_wavenumbers_cm-1": "210 312 354 369 728 792 1501 3255 3339", "structure_Å": "N 3.35 7.91 1.68; H 3.83 7.29 2.35; H 2.54 8.36 2.11; N 9.19 1.54 1.90; H 9.14 0.61 2.36; H 8.79 2.24 2.55; N -2.94 7.45 1.56; H -2.10 7.81 2.06; H -3.61 7.10 2.25; N 2.65 3.71 1.56; H 2.61 2.80 2.01; H 2.85 4.44 2.24; N 7.42 3.67 2.62; H 6.80 4.16 3.28; H 8.36 3.99 2.85; N 0.82 0.19 1.91; H 1.62 0.30 2.55; H 0.06 -0.28 2.43; N -0.91 4.93 1.85; H -1.73 5.32 2.33; H -0.32 4.34 2.49; N 3.85 1.10 1.64; H 3.99 0.18 2.08; H 3.95 1.79 2.40; N 1.60 6.05 2.07; H 1.41 5.15 2.52; H 1.74 6.74 2.82; N 6.65 1.23 1.64; H 6.57 0.33 2.13; H 6.82 2.02 2.32; N 5.39 6.30 2.27; H 6.23 5.80 2.58; H 5.51 7.25 2.66; N 0.52 2.79 2.98; H 1.41 2.46 3.38; H -0.17 2.35 3.61; N 5.19 3.81 1.67; H 4.98 4.64 2.25; H 5.19 2.96 2.24; N -0.49 7.70 2.63; H -0.62 7.03 3.41; H 0.32 8.25 2.93"}}, {"copies": 16, "per_nm²": 15.9, "mean_of_all_copies_eV": {"rev-vdW-DF2": 0.93, "r²SCAN+rVV10": 0.86, "optB88-vdW": 0.96, "RPBE": 1.69}, "in_rev-vdW-DF2": {"copies_by_their_bonds": {"N to 2 Rh": 16}, "bonds_to_the_slab_Å": {"N–Rh": "2.07 to 2.08"}, "to_the_nearest_other_copy_Å": "2.69", "mean_bader_charge_e": -0.34, "work_function_eV": 2.16, "largest_move_of_a_slab_atom_Å": 0.1, "the_last_copy's_wavenumbers_cm-1": "308 446 510 574 961 976 1416 3337 3413", "structure_Å": "N -3.39 7.38 1.66; H -2.69 7.78 2.29; H -4.10 6.96 2.25; N 0.65 5.04 1.66; H 1.35 5.44 2.29; H -0.06 4.63 2.25; N 6.05 5.05 1.66; H 6.74 5.44 2.29; H 5.33 4.63 2.25; N 7.39 2.71 1.66; H 8.09 3.11 2.29; H 6.68 2.29 2.25; N -0.69 2.71 1.66; H 0.01 3.11 2.29; H -1.41 2.29 2.25; N -0.69 7.38 1.66; H 0.01 7.78 2.29; H -1.41 6.96 2.26; N 3.35 0.38 1.66; H 4.05 0.78 2.29; H 2.63 -0.04 2.25; N 4.70 7.38 1.66; H 5.39 7.78 2.29; H 3.98 6.96 2.25; N 2.00 7.38 1.66; H 2.70 7.78 2.29; H 1.29 6.96 2.26; N 2.00 2.71 1.66; H 2.70 3.11 2.29; H 1.29 2.29 2.25; N 0.65 0.38 1.66; H 1.35 0.78 2.29; H -0.06 -0.04 2.25; N 6.05 0.38 1.66; H 6.74 0.78 2.29; H 5.33 -0.04 2.25; N 3.35 5.04 1.66; H 4.05 5.44 2.28; H 2.63 4.63 2.25; N 8.74 0.38 1.66; H 9.44 0.78 2.29; H 8.02 -0.04 2.25; N 4.70 2.71 1.66; H 5.39 3.11 2.29; H 3.98 2.29 2.25; N -2.04 5.05 1.67; H -2.75 4.63 2.26; H -1.34 5.45 2.29"}}], "denser_layers": "The search stopped once further copies bound over 3.5 eV more weakly than a lone one on PET-MAD. Beyond 13 in the cell further copies bind over 3.5 eV more weakly than a lone one in rev-vdW-DF2, so those rows are forced packings. A real layer may saturate well before that, or take up more by rebuilding the face further.", "unevenness": "In rev-vdW-DF2 these counts lie above patches of a thinner and a denser layer: 10 (0.36 eV a cell), 14 (0.40 eV a cell). Either the copies gather into islands, or the denser layer rebuilds the face, or the cell or the search missed a lower arrangement.", "lower_structures": ["In rev-vdW-DF2, with 13 in the cell, a start in which two copies came within bonding distance ended 0.71 eV a cell lower, so that layer is at best metastable.", "In rev-vdW-DF2, with 14 in the cell, a start in which two copies came within bonding distance ended 4.00 eV a cell lower, so that layer is at best metastable."], "whether_the_methods_agree_on_further_copies": {"margin_eV": 0.05, "on_each_member's_sign": {"agree": 3, "disagree": 4}, "on_each_pair's_order": {"agree": 20, "disagree": 0, "too_close_to_tell": 1}}, "doubts": ["Some of these results are doubtful; see the notes after them."], "notes_on_the_results": {"doubts": ["With 14 in the cell, atoms of the slab move by up to 1.2 Å, which the listed structures don't show. So those energies include a lifting of atoms or a rebuilding of the face, which wasn't searched for itself. They can lie several eV a cell above the lowest, so no further copy's energy is listed between such a row and the next."]}, "run_times": ["a search for a fragment's layers with the learned potential PET-MAD (112 atoms): 2,231 s on 16 vCPUs (AMD EPYC).", "anneals by molecular dynamics, and relaxations with a learned potential, and not DFT, 9 runs (67 to 112 atoms): 86 to 144 s each on one shared H100.", "relaxations with a learned potential, and not DFT, 9 runs (67 to 112 atoms): 1 to 2 s each on one shared H100.", "rev-vdW-DF2 relaxation of a slab in our DFT code, 32 runs (64 to 112 atoms): 27 to 213 s each on 16 vCPUs (AMD EPYC).", "rev-vdW-DF2 single point on a slab in our DFT code, with a search for lower electronic states, 11 runs (64 to 112 atoms): 21 to 299 s each on 16 vCPUs (AMD EPYC).", "r²SCAN+rVV10 single point on a slab in our DFT code, with a search for lower electronic states, 10 runs (64 to 112 atoms): 103 to 149 s each on 16 vCPUs (AMD EPYC).", "optB88-vdW single point on a slab in our DFT code, with a search for lower electronic states, 10 runs (64 to 112 atoms): 34 to 69 s each on 16 vCPUs (AMD EPYC).", "RPBE single point on a slab in our DFT code, with a search for lower electronic states, 10 runs (64 to 112 atoms): 26 to 46 s each on 16 vCPUs (AMD EPYC).", "rev-vdW-DF2 force constants of an adsorbate by finite differences in our DFT code, 9 runs (67 to 112 atoms): 182 to 233 s each on 16 vCPUs (AMD EPYC)."]}